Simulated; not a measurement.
{"formula": "CdAu2F8", "space_group": "P4/mcc", "property": "electronic permittivity and Born charges", "method": {"name": "HSE06 perturbation theory, with the ions held, on the structure from r²SCAN", "program": "dft", "known_error": "In our tests of HSE06 on 19 crystals without moments, the electronic permittivity was typically 2% from the measured one, and at worst 35% too low."}, "notes": ["The indices and the reflectance, at normal incidence, hold well below the gap and above the vibrations, and the polarisability is by Clausius and Mossotti's relation. A single permittivity is a mean over directions, and the single index and the reflectance follow from the mean electronic permittivity. The principal indices are listed lowest first, and the birefringence is their spread.", "Tensors have x along a and y in the plane of a and b, and a Born tensor is that of the atom at its site's listed position, with a row for each direction of the field.", "The structure's stability wasn't tested in HSE06.", "The values leave out spin–orbit coupling.", "The remaining notes are on the crystal's structure and ground state.", "In our tests on compounds of Rh, Ir, Pd, Pt or Au with oxygen or a halogen, the gap in r²SCAN was typically 30 to 50% narrower than HSE06's, which may itself be too wide.", "With spin–orbit coupling a gap in r²SCAN is usually too narrow, so it needn't be nearer the real one than the gap without."], "caution": "The crystal's structure or ground state is in some doubt; see the notes after the results.", "values": {"electronic_permittivity": 2.53, "refractive_index": 1.59, "principal_refractive_indices": [1.568, 1.568, 1.635], "birefringence": 0.067, "reflectance_below_the_gap": 0.052, "electronic_polarisability_Å3_per_formula_unit": 13.8, "electronic_permittivity_tensor": [[2.46, 0, 0], [0, 2.46, 0], [0, 0, 2.67]], "born_charges_e": [{"site": "Cd", "mean": 2.8, "tensor": [[2.64, 0, 0], [0, 2.64, 0], [0, 0, 3.12]]}, {"site": "Au", "mean": 2.42, "tensor": [[1.75, -0.64, 0], [-1.04, 2.8, 0], [0, 0, 2.7]]}, {"site": "F", "mean": -0.95, "tensor": [[-0.65, 0.3, -0.24], [0.25, -1.15, 0.66], [-0.2, 0.65, -1.07]]}]}, "structure": {"cell": {"a": 5.755, "c": 10.317}, "sites": [["Cd", "2a", 0, 0, 0.25], ["Au", "4e", 0, 0.5, 0], ["F", "16n", 0.1468, 0.3073, 0.1302]], "relaxed_in": "r²SCAN", "starting_structure": "a measured one from the Crystallography Open Database"}, "ground_state": {"method": "r²SCAN", "program": "dft", "energy_above_hull_meV_per_atom": 0, "magnetic_order": "none"}, "notes_on_the_results": {"notes": ["The remaining notes are on the crystal's structure and ground state.", "Learned potentials relaxed some other structures of this formula and put them higher, and DFT didn't calculate them, so one may still be lower."]}, "run_times": {"this_property": ["HSE06 single point (22 atoms, 18 k-points): 19 s on 16 vCPUs (AMD EPYC).", "HSE06 DFPT permittivity and Born charges with their ground state (22 atoms, 18 k-points, further k-points of its own for the field's response): 49 s on 32 vCPUs (AMD EPYC).", "Together these used 31 vCPU-minutes."]}}